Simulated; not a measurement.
{"formula": "Bi3TaO7", "space_group": "P-1", "property": "dielectric response", "method": {"name": "r²SCAN perturbation theory, at 0 K", "program": "dft", "known_error": "In our tests of r²SCAN on salts of Pb or Bi, without spin–orbit coupling, the static permittivity was typically 17% from the measured one and up to 68% (12 crystals), and no electronic permittivity under 10 was compared with a measurement."}, "notes": ["The indices and the reflectance, at normal incidence, hold well below the gap and above the vibrations, and the polarisability is by Clausius and Mossotti's relation. A single permittivity is a mean over directions, and the single index and the reflectance follow from the mean electronic permittivity. The principal indices are listed lowest first, and the birefringence is their spread.", "Tensors have x along a and y in the plane of a and b, and a Born tensor is that of the atom at its site's listed position, with a row for each direction of the field. An element's sites are numbered in the structure's order.", "The listed frequencies are harmonic, at Γ and transverse, with each degenerate set given once. Stability away from Γ wasn't calculated.", "The remaining notes are on the crystal's structure and ground state.", "With spin–orbit coupling a gap in r²SCAN is usually too narrow, so it needn't be nearer the real one than the gap without."], "caution": "The crystal's structure or ground state is in some doubt; see the notes after the results.", "values": {"static_permittivity": 89.2, "electronic_permittivity": 5.77, "ionic_permittivity": 83.4, "refractive_index": 2.4, "principal_refractive_indices": [2.377, 2.404, 2.423], "birefringence": 0.045, "reflectance_below_the_gap": 0.17, "electronic_polarisability_Å3_per_formula_unit": 24.1, "static_permittivity_tensor": [[56.7, -31.8, 7.4], [-31.8, 102, -1], [7.4, -1, 109]], "electronic_permittivity_tensor": [[5.73, -0.09, -0.05], [-0.09, 5.77, 0.01], [-0.05, 0.01, 5.8]], "born_charges_e": [{"site": "Bi1", "mean": 4.26, "tensor": [[4.14, -0.21, 0.06], [-0.51, 3.66, 0.26], [-0.02, 0.25, 4.98]]}, {"site": "Bi2", "mean": 4.32, "tensor": [[3.98, -0.59, 0.15], [-0.79, 4.23, 0.46], [0.37, 0.46, 4.76]]}, {"site": "Bi3", "mean": 4.87, "tensor": [[4.65, 0.28, -0.48], [0.31, 5.08, -0.04], [-0.34, 0.01, 4.86]]}, {"site": "Ta1", "mean": 7.97, "tensor": [[8.58, -0.76, 0.05], [-0.13, 8.06, 0.4], [-0.08, 0.17, 7.28]]}, {"site": "Ta2", "mean": 8.07, "tensor": [[8.42, -0.44, 0.18], [0.12, 7.7, -0.4], [-0.32, -0.2, 8.09]]}, {"site": "O1", "mean": -3.34, "tensor": [[-2.17, 0.58, -0.19], [0.32, -2.58, -0.96], [-0.21, -0.91, -5.26]]}, {"site": "O2", "mean": -3.07, "tensor": [[-1.77, 1.02, -0.57], [0.51, -3.76, 0.88], [-0.41, 1.28, -3.68]]}, {"site": "O3", "mean": -3.09, "tensor": [[-1.9, 0.82, -0.03], [0.51, -4.75, -0.2], [0.12, -0.57, -2.62]]}, {"site": "O4", "mean": -3.23, "tensor": [[-4.94, 0.21, 1.01], [0.09, -1.92, -0.41], [1.47, -0.58, -2.81]]}, {"site": "O5", "mean": -3.14, "tensor": [[-4.98, -0.43, -0.47], [-0.49, -1.64, -0.42], [-0.82, -0.28, -2.81]]}, {"site": "O6", "mean": -2.78, "tensor": [[-2.57, -0.66, 0.04], [-0.14, -3.22, 0.71], [-0.4, 0.6, -2.55]]}, {"site": "O7", "mean": -2.83, "tensor": [[-2.95, -0.44, 0.37], [0.19, -2.97, -0.28], [0.43, -0.24, -2.55]]}], "infrared_active_frequencies_cm-1": [34, 54, 59, 64, 70, 97, 107, 114, 119, 124, 135, 152, 184, 189, 198, 219, 235, 245, 266, 272, 287, 300, 316, 340, 378, 388, 447, 470, 502, 525, 551, 575, 600], "permittivity_that_each_adds": [26.2, 5.85, 1.58, 5.05, 1.98, 0.62, 5.64, 1.79, 4.8, 8.08, 7.64, 0.6, 3.11, 2.16, 0.36, 0.12, 0.13, 1.11, 1.55, 0.93, 1.59, 0.04, 0.06, 0.44, 0.01, 0.22, 0.63, 0.2, 0.09, 0.12, 0.03, 0.39, 0.3], "other_optical_frequencies_cm-1": [57, 59, 74, 90, 96, 109, 134, 141, 148, 155, 172, 215, 233, 249, 255, 291, 307, 343, 351, 365, 376, 403, 423, 470, 552, 566, 591, 641, 768, 835], "highest_polar_longitudinal_frequency_cm-1": 704}, "structure": {"cell": {"a": 6.668, "b": 6.979, "c": 7.626, "alpha": 73.2, "beta": 88.99, "gamma": 75.71}, "sites": [["Bi", "2i", 0.2596, 0.4903, 0.3798], ["Bi", "2i", 0.267, 0.5361, 0.8718], ["Bi", "2i", 0.4866, 0.0135, 0.7562], ["Ta", "1a", 0, 0, 0], ["Ta", "1b", 0, 0, 0.5], ["O", "2i", 0.0894, 0.9333, 0.7672], ["O", "2i", 0.1055, 0.6987, 0.1249], ["O", "2i", 0.1008, 0.6979, 0.5294], ["O", "2i", 0.2748, 0.0418, 0.4347], ["O", "2i", 0.2743, 0.0522, 0.0319], ["O", "2i", 0.4734, 0.3346, 0.1298], ["O", "2i", 0.4743, 0.3807, 0.689]], "relaxed_in": "r²SCAN", "starting_structure": "a guess, made by putting other elements into another crystal's structure, and relaxing or resizing it with learned potentials"}, "ground_state": {"method": "r²SCAN", "program": "dft", "energy_above_hull_meV_per_atom": 0, "magnetic_order": "none"}, "notes_on_the_results": {"notes": ["Of the 83.4 that the ions add to the mean permittivity, 26.2 comes from the vibration at 34 cm⁻¹ (kinetic energy 81% Bi and 12% O), 8.08 from that at 124 cm⁻¹ (58% O, 22% Ta and 20% Bi) and 7.64 from that at 135 cm⁻¹ (51% O, 28% Bi and 20% Ta). The polar vibrations' mean frequency, weighted by what each adds and taken over inverse squares, is 53 cm⁻¹.", "The lowest optical vibration's kinetic energy is 81% Bi and 12% O, and the highest one's 100% O.", "The structure's symmetry forbids piezoelectricity.", "The remaining notes are on the crystal's structure and ground state.", "Learned potentials relaxed some other structures of this formula and put them higher, and DFT didn't calculate them, so one may still be lower.", "Without spin–orbit coupling, a wide gap in r²SCAN of an oxide of Bi is typically within about 10% of the measured edge of absorption."]}, "run_times": {"this_property": ["r²SCAN DFPT Γ-point phonons, permittivity and Born charges with their ground state (22 atoms, 36 k-points, further k-points of its own for the field's response): 92 s on 16 vCPUs (AMD EPYC).", "r²SCAN DFPT Γ-point phonons with their ground state (22 atoms, 120 k-points): 3.4 min on 16 vCPUs (AMD EPYC).", "Together these used 79 vCPU-minutes."]}}